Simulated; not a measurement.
{"material": "amorphous SiO₂/largely crystalline HfO₂ with an oxide layer of 75% Lu and 25% Nb", "family": "dipole layers between amorphous silica and largely crystalline hafnia", "design": {"dopant": "Lu", "codopant": "Nb", "share": 25}, "added_cations_1e14_per_cm2": {"Lu": 5.44, "Nb": 1.81}, "method": "Learned potentials made this structure. NEP89 quenched the two films, and PET-MAD relaxed them, and then, with every mass set to 25 u, melted the middle of the stack at 5000 K, held it at 3200 K for 4.5 ps, cooled it to 1400 K in 9 ps and then to 100 K, and relaxed it. r²SCAN at 500 eV (PAW, Γ point, dipole correction) then relaxed it for up to 12 steps, towards 0.12 eV/Å. Atoms tagged 0 stayed where the potentials put them, and those tagged 2 moved as one body. The undoped stacks' and crystalline oxides' values were calculated beforehand in the DFT code, with the same PAW files. A threshold shift is the vacuum step of a blank, which is the same stack with a layer of HfO₂, less this stack's.", "check_against_measurements": "This method missed its check: for six elements, differences between mean shifts were 0.32 V off, where 0.25 was allowed and predicting no change gives 0.44. That supports a large change's direction, and not its size. The other quantities are unchecked. No measured shift was compared for Lu. No measured shift was compared for Nb.", "limits": "There is no silicon channel, gate metal or fixed charge, and the layer was put at the interface by hand. The potentials have no explicit long-range electrostatics. PET-MAD's energies favour large dipoles more than r²SCAN's do, so it probably exaggerates differences between layers. The slab's free faces can set its gap. The melt's height is fixed by an assumed volume for each oxide, which the added thickness mostly repeats.", "note": "This is one small glass. Its step scatters from glass to glass by 0.6 to 1.2 V, depending on the layer, so only the mean of many is a prediction. A state's shares are as the DFT code divides it among the atoms, and another division would give other shares.", "zero_of_the_shifts": "The blank only adds HfO₂ to HfO₂, which should shift nothing, yet its vacuum step lies 0.26 ± 0.05 V from that of the stack with no layer, for an unknown cause. So the zero of these shifts is unsure by about that much, and those from the blank were mostly more negative than the measured ones. This layer's mean shift is negative from the blank and positive from the stack with no layer, so the calculation doesn't show which way it moves a threshold.", "threshold_shift_of_all_cells_V": {"mean": -0.088, "standard_error": 0.078, "cells": 126, "mean_from_the_stack_with_no_layer": 0.186}, "r2SCAN": {"vacuum_step_hafnia_less_silica_eV": -0.335, "slab_gap_eV": 3.424, "highest_filled_state_shares": {"O": 0.91, "Si": 0.0, "Hf": 0.06, "Nb": 0.0, "Lu": 0.03}, "lowest_empty_state_shares": {"O": 0.33, "Si": 0.0, "Hf": 0.05, "Nb": 0.6, "Lu": 0.02}, "threshold_shift_V": -1.016, "largest_force_left_eV_per_angstrom": 0.142, "dopants": {"Lu": {"effective_coordination_number": 5.68, "oxygen_bond_angstrom": 2.23, "share_of_its_oxygens_on_Si": 0.45, "share_of_its_oxygens_on_Hf": 0.61}, "Nb": {"effective_coordination_number": 4.87, "oxygen_bond_angstrom": 1.937, "share_of_its_oxygens_on_Si": 0.0, "share_of_its_oxygens_on_Hf": 0.73}}, "Si_O_Si_bridges": 42, "oxygens_on_one_Si": 12, "O_O_bonds": 0}, "structure_from_the_learned_potentials": {"cell_angstrom": [10.5, 10.5, 29.0], "elements": "O O O O Si O O Si O Si O Si O O O O O Si Si O O Si Si Si O Si O O O Si O O O Si Si O O O Si O Si O O Si O Si O O Si O O O O O Si O O O O O O Si O Si Si O O O Si O O Si O O Hf O O O O O Hf O Hf Hf O O O Hf Hf O Hf Hf O O Hf Hf O O O O O O O O O Hf O O Hf Hf O O O O O O O Hf O O O Hf Hf Hf O Hf Hf O O O Hf O O O Hf O O O Hf O Hf O Hf O O Nb O Lu O O O Lu Lu Nb O O Lu O O Lu O Lu O O O O", "tags": "1110101011001110101010100111111101010000011100000000000110011100111100011122121222121121222221111111221212212122121121211121112222122112211121221111111111111111111111", "positions_angstrom": [[10.301, 6.018, 11.792], [6.215, 7.955, 11.703], [1.232, 8.094, 11.976], [5.884, 2.443, 5.503], [0.995, 9.658, 11.485], [0.564, 1.267, 5.418], [6.594, 2.446, 12.091], [8.22, 1.629, 8.303], [8.696, 6.049, 9.454], [3.711, 5.366, 10.536], [4.979, 0.571, 7.268], [3.121, 4.092, 7.686], [7.253, 10.383, 11.637], [0.616, 9.499, 9.866], [5.744, 0.929, 17.442], [8.508, 2.124, 5.263], [8.879, 0.652, 17.481], [9.2, 8.319, 5.88], [1.424, 8.397, 8.988], [8.0, 7.351, 5.274], [5.756, 1.032, 9.787], [5.835, 0.018, 8.521], [7.533, 8.695, 11.277], [1.862, 1.843, 8.78], [3.276, 1.653, 5.634], [4.337, 7.851, 9.047], [8.512, 1.919, 9.848], [3.244, 4.794, 9.121], [7.963, 4.979, 11.813], [1.126, 6.727, 11.14], [10.0, 4.054, 10.185], [0.902, 6.953, 9.561], [7.012, 6.582, 7.551], [9.172, 5.29, 10.787], [3.934, 6.487, 6.173], [2.964, 8.562, 9.474], [9.583, 1.3, 7.5], [5.411, 6.386, 5.478], [4.66, 1.943, 6.453], [0.157, 7.94, 5.231], [6.974, 6.236, 5.95], [2.437, 10.358, 11.599], [3.121, 1.693, 9.808], [9.851, 2.498, 10.594], [1.915, 0.639, 7.689], [9.534, 1.0, 5.896], [1.792, 3.168, 7.818], [2.84, 7.321, 5.314], [8.152, 7.243, 8.511], [7.395, 0.229, 8.115], [2.162, 9.77, 5.428], [4.149, 7.168, 7.614], [7.429, 4.682, 5.632], [3.195, 5.057, 6.398], [1.643, 8.293, 5.81], [4.666, 0.962, 12.036], [4.647, 6.667, 10.128], [9.048, 9.944, 5.629], [7.467, 2.858, 7.545], [8.681, 8.45, 12.374], [4.66, 4.548, 11.54], [6.158, 1.084, 11.343], [4.41, 3.12, 7.542], [1.981, 0.748, 6.043], [3.12, 1.288, 11.412], [0.626, 1.805, 9.868], [5.439, 9.017, 8.909], [2.734, 2.5, 12.361], [7.337, 3.072, 5.937], [9.196, 7.953, 7.483], [1.437, 8.235, 7.408], [9.174, 9.773, 16.618], [8.784, 5.942, 18.549], [2.458, 6.089, 18.579], [2.21, 0.495, 23.341], [0.457, 6.894, 23.765], [7.49, 3.522, 20.043], [2.213, 9.742, 21.757], [5.268, 3.608, 17.823], [5.711, 9.749, 21.753], [9.209, 0.497, 23.339], [5.71, 7.222, 21.954], [9.43, 4.248, 19.642], [5.71, 0.499, 23.338], [0.416, 5.555, 19.869], [3.93, 8.728, 20.004], [5.71, 1.972, 21.948], [3.831, 1.988, 17.258], [7.461, 8.336, 22.237], [7.461, 4.454, 23.71], [5.71, 5.749, 23.342], [0.462, 3.082, 22.239], [3.961, 4.453, 23.714], [9.075, 8.669, 17.845], [5.742, 4.46, 16.031], [8.069, 3.377, 13.342], [4.529, 6.763, 13.602], [7.513, 3.372, 16.343], [2.82, 0.721, 16.111], [0.019, 9.74, 15.77], [0.46, 4.452, 23.71], [9.211, 7.217, 21.944], [2.437, 3.166, 17.939], [7.463, 6.896, 23.764], [5.739, 6.21, 19.038], [7.461, 3.086, 22.236], [2.21, 7.215, 21.951], [9.48, 2.492, 12.172], [3.959, 8.334, 22.241], [2.103, 4.309, 19.517], [7.46, 9.704, 23.712], [0.459, 9.701, 23.708], [7.334, 0.428, 19.759], [2.21, 1.965, 21.95], [0.428, 8.51, 20.117], [3.668, 0.67, 19.017], [3.958, 6.895, 23.769], [7.346, 1.355, 16.382], [9.211, 1.968, 21.95], [4.305, 5.834, 16.331], [1.885, 8.862, 17.949], [9.092, 10.028, 19.667], [3.96, 3.085, 22.239], [2.042, 9.462, 16.029], [10.26, 6.339, 16.312], [2.013, 10.002, 19.674], [2.21, 5.745, 23.343], [5.71, 4.5, 21.755], [3.959, 1.645, 23.765], [3.961, 9.703, 23.714], [7.304, 7.347, 18.411], [7.459, 1.646, 23.763], [9.208, 9.745, 21.754], [0.338, 0.488, 19.508], [5.506, 10.206, 19.376], [9.211, 4.494, 21.753], [0.46, 1.643, 23.768], [9.226, 4.654, 14.566], [5.707, 4.318, 19.623], [0.496, 3.11, 20.149], [9.21, 5.748, 23.337], [6.301, 4.436, 13.948], [0.461, 8.331, 22.236], [2.212, 4.494, 21.758], [7.837, 1.651, 14.367], [3.324, 6.728, 14.925], [2.099, 5.374, 14.451], [8.76, 10.32, 13.426], [4.633, 2.853, 15.388], [2.409, 5.805, 11.388], [7.218, 5.979, 16.55], [0.449, 7.086, 18.496], [6.039, 6.023, 12.328], [8.919, 4.978, 16.53], [3.696, 8.29, 16.146], [3.949, 3.561, 20.171], [4.598, 2.995, 13.2], [7.956, 9.858, 15.544], [5.871, 8.744, 18.072], [3.997, 7.449, 18.148], [9.732, 3.774, 17.654], [0.296, 6.307, 14.224], [0.007, 10.468, 12.4], [7.719, 8.302, 20.088], [1.702, 7.912, 14.676], [7.873, 8.38, 9.688]]}, "structure_after_r2SCAN": {"cell_angstrom": [10.5, 10.5, 29.0], "elements": "O O O O Si O O Si O Si O Si O O O O O Si Si O O Si Si Si O Si O O O Si O O O Si Si O O O Si O Si O O Si O Si O O Si O O O O O Si O O O O O O Si O Si Si O O O Si O O Si O O Hf O O O O O Hf O Hf Hf O O O Hf Hf O Hf Hf O O Hf Hf O O O O O O O O O Hf O O Hf Hf O O O O O O O Hf O O O Hf Hf Hf O Hf Hf O O O Hf O O O Hf O O O Hf O Hf O Hf O O Nb O Lu O O O Lu Lu Nb O O Lu O O Lu O Lu O O O O", "tags": "1110101011001110101010100111111101010000011100000000000110011100111100011122121222121121222221111111221212212122121121211121112222122112211121221111111111111111111111", "positions_angstrom": [[10.143, 6.045, 11.623], [6.271, 8.034, 11.762], [1.078, 8.061, 11.841], [5.884, 2.443, 5.503], [0.958, 9.65, 11.372], [0.564, 1.267, 5.418], [6.546, 2.451, 12.011], [8.22, 1.629, 8.303], [8.731, 5.95, 9.259], [3.638, 5.376, 10.495], [4.979, 0.571, 7.268], [3.121, 4.092, 7.686], [7.322, 10.394, 11.642], [0.611, 9.507, 9.761], [5.495, 1.172, 17.244], [8.508, 2.124, 5.263], [8.694, 0.924, 17.239], [9.2, 8.319, 5.88], [1.443, 8.381, 8.965], [8.0, 7.351, 5.274], [5.758, 1.014, 9.783], [5.835, 0.018, 8.521], [7.637, 8.702, 11.397], [1.862, 1.843, 8.78], [3.276, 1.653, 5.634], [4.346, 7.86, 9.04], [8.519, 1.879, 9.85], [3.214, 4.864, 9.062], [7.807, 4.974, 11.579], [1.034, 6.664, 11.036], [9.977, 3.999, 10.137], [0.906, 6.924, 9.46], [7.012, 6.582, 7.551], [9.085, 5.23, 10.635], [3.934, 6.487, 6.173], [2.976, 8.57, 9.461], [9.583, 1.3, 7.5], [5.411, 6.386, 5.478], [4.66, 1.943, 6.453], [0.157, 7.94, 5.231], [6.974, 6.236, 5.95], [2.437, 10.252, 11.563], [3.134, 1.621, 9.776], [9.85, 2.459, 10.611], [1.915, 0.639, 7.689], [9.534, 1.0, 5.896], [1.792, 3.168, 7.818], [2.84, 7.321, 5.314], [8.152, 7.243, 8.511], [7.395, 0.229, 8.115], [2.162, 9.77, 5.428], [4.149, 7.168, 7.614], [7.429, 4.682, 5.632], [3.195, 5.057, 6.398], [1.643, 8.293, 5.81], [4.666, 0.87, 12.001], [4.623, 6.683, 10.155], [9.048, 9.944, 5.629], [7.467, 2.858, 7.545], [8.731, 8.477, 12.597], [4.579, 4.499, 11.425], [6.168, 1.046, 11.334], [4.41, 3.12, 7.542], [1.981, 0.748, 6.043], [3.119, 1.185, 11.372], [0.644, 1.797, 9.88], [5.483, 8.994, 8.896], [2.692, 2.4, 12.293], [7.337, 3.072, 5.937], [9.196, 7.953, 7.483], [1.437, 8.235, 7.408], [8.891, 10.038, 16.367], [8.475, 6.189, 18.232], [2.168, 6.316, 18.222], [1.925, 0.722, 23.003], [0.173, 7.121, 23.427], [7.209, 3.776, 19.694], [1.929, 9.969, 21.419], [5.006, 3.857, 17.532], [5.426, 9.976, 21.415], [8.924, 0.724, 23.001], [5.426, 7.449, 21.616], [9.155, 4.505, 19.308], [5.425, 0.726, 23.0], [0.134, 5.807, 19.566], [3.644, 8.938, 19.667], [5.425, 2.199, 21.61], [3.588, 2.207, 16.996], [7.176, 8.563, 21.899], [7.176, 4.681, 23.372], [5.425, 5.976, 23.004], [0.177, 3.309, 21.901], [3.677, 4.68, 23.376], [8.848, 8.921, 17.563], [5.494, 4.729, 15.789], [7.974, 3.554, 13.23], [4.158, 6.847, 13.218], [7.313, 3.658, 16.134], [2.602, 0.98, 15.782], [-0.335, 10.052, 15.374], [0.176, 4.679, 23.372], [8.926, 7.444, 21.606], [2.18, 3.4, 17.599], [7.179, 7.123, 23.426], [5.446, 6.459, 18.675], [7.176, 3.313, 21.898], [1.926, 7.442, 21.613], [9.428, 2.519, 12.178], [3.674, 8.561, 21.903], [1.817, 4.539, 19.175], [7.176, 9.931, 23.374], [0.174, 9.928, 23.37], [7.086, 0.646, 19.434], [1.926, 2.192, 21.612], [0.133, 8.758, 19.788], [3.397, 0.895, 18.729], [3.673, 7.122, 23.431], [7.108, 1.648, 16.23], [8.927, 2.195, 21.612], [3.956, 6.024, 15.924], [1.586, 9.105, 17.622], [8.862, 10.27, 19.363], [3.675, 3.312, 21.901], [1.787, 9.743, 15.735], [9.898, 6.79, 16.0], [1.757, 10.232, 19.358], [1.925, 5.972, 23.005], [5.425, 4.727, 21.417], [3.675, 1.872, 23.427], [3.677, 9.93, 23.376], [7.006, 7.617, 18.071], [7.174, 1.873, 23.425], [8.923, 9.972, 21.416], [0.101, 0.737, 19.22], [5.257, 10.416, 19.073], [8.926, 4.722, 21.415], [0.175, 1.87, 23.43], [8.976, 5.015, 14.28], [5.428, 4.587, 19.319], [0.21, 3.353, 19.8], [8.925, 5.975, 22.998], [6.154, 4.564, 13.754], [0.176, 8.558, 21.898], [1.928, 4.721, 21.42], [7.78, 1.866, 14.278], [2.952, 6.964, 14.555], [1.562, 5.836, 14.089], [8.83, 10.605, 13.442], [4.534, 2.987, 15.175], [2.302, 5.745, 11.307], [6.928, 6.261, 16.211], [0.17, 7.33, 18.177], [5.871, 6.09, 12.202], [8.687, 5.312, 16.23], [3.394, 8.524, 15.803], [3.668, 3.804, 19.833], [4.563, 2.98, 13.046], [7.606, 10.097, 15.394], [5.575, 8.988, 17.715], [3.703, 7.681, 17.795], [9.605, 4.136, 17.3], [-0.213, 6.973, 13.857], [-0.057, 10.535, 12.164], [7.396, 8.532, 19.757], [1.418, 8.339, 14.332], [7.982, 8.292, 9.809]]}, "run_times": ["melt and quench of 2 cells with the learned potential PET-MAD, 64 runs (166 atoms): 3,004 to 6,030 s each on 4 vCPUs (AMD EPYC).", "r²SCAN relaxation, 127 runs (166 atoms): 113 to 1,209 s each on 16 vCPUs (AMD EPYC, Intel Xeon).", "HSE06 single point, 4 runs (166 atoms): 428 to 587 s each on 16 vCPUs (AMD EPYC)."]}